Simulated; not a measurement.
{"formula": "SrGa2I8", "space_group": "C2/m", "property": "electric field gradients and quadrupole couplings", "method": {"name": "r²SCAN+rVV10", "program": "dft", "known_error": "In our tests on 74 crystals, 83 quadrupole couplings of various elements lay typically 10% from the measured ones, and within 25% four times in five, though small ones can be far off."}, "notes": ["The gradients are for atoms at rest. Vzz is the tensor's principal value of largest size. A coupling is the size of eQVzz/h, for the isotope's tabulated quadrupole moment Q (Stone, IAEA, INDC(NDS)-0833, 2021). A site's number counts its element's sites in the structure's order.", "Spin–orbit coupling is left out, which can move the gradients at and beside I. In our tests it moved some heavy elements' by next to nothing, and Bi's in Bi₂Se₃ by over half.", "The remaining notes are on the crystal's structure and ground state.", "The gap of a halide in r²SCAN+rVV10 is typically 25 to 35% too narrow, by our tests.", "With spin–orbit coupling a gap in r²SCAN+rVV10 is usually too narrow, so it needn't be nearer the real one than the gap without."], "caution": "The crystal's structure or ground state is in some doubt; see the notes after the results.", "values": {"sites": {"Sr": {"Vzz_1e21_V_per_m2": 1.78, "asymmetry": 0.74, "isotope": "87Sr", "quadrupole_coupling_size_MHz": 13.2, "highest_NQR_line_MHz": 2.09}, "Ga": {"Vzz_1e21_V_per_m2": -2.7, "asymmetry": 0.15, "isotope": "69Ga", "quadrupole_coupling_size_MHz": 11.2, "highest_NQR_line_MHz": 5.61}, "I1": {"Vzz_1e21_V_per_m2": 55.1, "asymmetry": 0.18, "Vzz_axis": "along c (towards a neighbouring Ga)", "isotope": "127I", "quadrupole_coupling_size_MHz": 916, "highest_NQR_line_MHz": 273}, "I2": {"Vzz_1e21_V_per_m2": 67.6, "asymmetry": 0.03, "Vzz_axis": "towards a neighbouring Ga", "isotope": "127I", "quadrupole_coupling_size_MHz": 1125, "highest_NQR_line_MHz": 337}, "I3": {"Vzz_1e21_V_per_m2": 54.5, "asymmetry": 0.32, "Vzz_axis": "towards a neighbouring Ga", "isotope": "127I", "quadrupole_coupling_size_MHz": 907, "highest_NQR_line_MHz": 267}}}, "structure": {"cell": {"a": 14.145, "b": 9.917, "c": 7.195, "beta": 99.68}, "sites": [["Sr", "2a", 0, 0, 0], ["Ga", "4i", 0.2009, 0, 0.6623], ["I", "4i", 0.198, 0, 0.3026], ["I", "4i", 0.3761, 0, 0.8089], ["I", "8j", 0.1093, 0.2086, 0.7539]], "relaxed_in": "r²SCAN+rVV10", "starting_structure": "a calculated one from the Open Quantum Materials Database"}, "ground_state": {"method": "r²SCAN+rVV10", "program": "dft", "energy_above_hull_meV_per_atom": 24, "magnetic_order": "none"}, "notes_on_the_results": {"notes": ["By Löwdin's projections, I1's p orbital along the axis of Vzz holds 1.47 electrons, and the two across it 1.87 each on average; I2's p orbital along the axis of Vzz holds 1.43 electrons, and the two across it 1.91 each on average; I3's p orbital along the axis of Vzz holds 1.47 electrons, and the two across it 1.85 each on average. These counts move charge from anions to cations, so they compare only between sites with like neighbours, and to about 0.03 electron. In our tests such counts followed large changes of a gradient, but not always those of about 10%.", "The remaining notes are on the crystal's structure and ground state.", "The crystal lies 24 meV per atom above another structure of this formula, one built by analogy with a form of SrAl₂Cl₈, in space group P2/c."]}, "run_times": {"this_property": ["r²SCAN+rVV10 single point with electric field gradients (11 atoms, 90 k-points): 17 s on 16 vCPUs (Intel Xeon).", "r²SCAN+rVV10 single point (11 atoms, 90 k-points): 20 s on 16 vCPUs (Intel Xeon).", "Together these used 9.9 vCPU-minutes."]}}